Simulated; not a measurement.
{"material": "amorphous SiO₂/largely crystalline HfO₂ with an oxide layer of 50% Gd and 50% Ti", "family": "dipole layers between amorphous silica and largely crystalline hafnia", "design": {"dopant": "Gd", "codopant": "Ti", "share": 50}, "added_cations_1e14_per_cm2": {"Gd": 3.63, "Ti": 3.63}, "method": "Learned potentials made this structure. NEP89 quenched the two films, and PET-MAD relaxed them, and then, with every mass set to 25 u, melted the middle of the stack at 5000 K, held it at 3200 K for 4.5 ps, cooled it to 1400 K in 9 ps and then to 100 K, and relaxed it. r²SCAN in VASP at 420 eV (PAW, Γ point, dipole correction) then relaxed it for up to 12 steps, towards 0.12 eV/Å. Atoms tagged 0 stayed where the potentials put them, and those tagged 2 moved as one body. A threshold shift is the vacuum step of a blank, which is the same stack with a layer of HfO₂, less this stack's. The learned potential is poor for open 4f shells, so it melted Y in place of Gd, and only the DFT relaxation tells the two apart. There Gd is trivalent, with its 4f electrons held in the core, so their levels are left out of the gap. Our DFT code has no PAW file of Eu, Gd or Yb with 4f in the core, so VASP calculated these cells. The undoped ones are our DFT code's.", "check_against_measurements": "This method missed its check: for six elements, differences between mean shifts were 0.32 V off, where 0.25 was allowed and predicting no change gives 0.44. That supports a large change's direction, and not its size. The other quantities are unchecked. Measured with Gd alone, in other stacks: about −0.35 V from a cap of unknown dose, though +0.11 V without the gate's silicon overlayer (Caraveo-Frescas et al., Applied Physics Letters, 2012). Measured with Ti alone, in other stacks: about +0.25 V for 1 nm of its oxide (Maeng et al., Applied Physics Letters 96, 082905, 2010).", "limits": "There is no silicon channel, gate metal or fixed charge, and the layer was put at the interface by hand. The potentials have no explicit long-range electrostatics. PET-MAD's energies favour large dipoles more than r²SCAN's do, so it probably exaggerates differences between layers. The slab's free faces can set its gap. The melt's height is fixed by an assumed volume for each oxide, which the added thickness mostly repeats.", "note": "This is one small glass. Its step scatters from glass to glass by 0.6 to 1.2 V, depending on the layer, so only the mean of many is a prediction. A state's shares are of its weight inside VASP's PAW spheres, and another division would give other shares.", "zero_of_the_shifts": "The blank only adds HfO₂ to HfO₂, which should shift nothing, yet its vacuum step lies 0.26 ± 0.05 V from that of the stack with no layer, for an unknown cause. So the zero of these shifts is unsure by about that much, and those from the blank were mostly more negative than the measured ones.", "threshold_shift_of_all_cells_V": {"mean": -0.309, "standard_error": 0.072, "cells": 126, "mean_from_the_stack_with_no_layer": -0.04}, "r2SCAN": {"vacuum_step_hafnia_less_silica_eV": -2.3, "slab_gap_eV": 2.146, "highest_filled_state_shares": {"O": 0.98, "Si": 0.01, "Hf": 0.0, "Ti": 0.0, "Gd": 0.02}, "lowest_empty_state_shares": {"O": 0.06, "Si": 0.0, "Hf": 0.04, "Ti": 0.89, "Gd": 0.0}, "threshold_shift_V": 1.273, "largest_force_left_eV_per_angstrom": 0.083, "dopants": {"Gd": {"effective_coordination_number": 4.66, "oxygen_bond_angstrom": 2.252, "share_of_its_oxygens_on_Si": 0.33, "share_of_its_oxygens_on_Hf": 0.67}, "Ti": {"effective_coordination_number": 4.36, "oxygen_bond_angstrom": 1.871, "share_of_its_oxygens_on_Si": 0.2, "share_of_its_oxygens_on_Hf": 0.67}}, "Si_O_Si_bridges": 42, "oxygens_on_one_Si": 12, "O_O_bonds": 0}, "structure_from_the_learned_potentials": {"cell_angstrom": [10.5, 10.5, 29.0], "elements": "O Si O Si O O O O O O Si O Si O O O O Si O Si O O O Si O O Si O O O O Si Si Si O O Si O Si O O O O O O O Si Si Si O Si O Si Si O Si O O O O Si O Si Si O O O O O O Si O O Hf O O O O O O O Hf O O Hf O O Hf Hf Hf Hf O O O O O Hf O O O O O Hf O Hf Hf Hf O Hf O Hf Hf O O O Hf O Hf Hf O O O O Hf O O O O O O Hf O O Hf O O Hf O O Hf Hf O O O Ti O O Ti O O O O Gd O Ti Gd O Gd O Gd O Ti O O O O", "tags": "1000110001011011010110111001100111110001110011100010011110000100000001001121121222111222111222112121122121211221121121122122122221122211211222111111111111111111111111", "positions_angstrom": [[10.122, 5.436, 12.913], [8.499, 0.38, 6.377], [6.005, 5.307, 7.97], [9.253, 5.872, 6.912], [8.805, 3.364, 12.031], [7.017, 3.563, 9.825], [2.183, 1.842, 8.158], [8.112, 10.235, 7.82], [0.698, 2.908, 6.238], [6.129, 8.916, 9.08], [9.8, 2.844, 7.085], [1.028, 7.615, 13.133], [1.034, 1.918, 9.31], [5.594, 0.103, 7.351], [4.448, 4.002, 9.764], [3.192, 2.279, 13.543], [1.512, 9.627, 7.827], [6.355, 8.272, 10.529], [10.091, 1.973, 8.421], [9.031, 6.83, 9.822], [4.227, 5.125, 12.462], [7.318, 10.379, 5.365], [6.464, 0.855, 9.791], [5.535, 5.974, 12.213], [5.518, 1.673, 12.104], [7.854, 5.862, 6.08], [1.434, 7.113, 6.063], [3.633, 8.037, 13.409], [2.171, 9.789, 12.145], [1.994, 0.681, 5.798], [9.397, 4.352, 7.451], [2.179, 8.718, 13.323], [9.851, 3.856, 13.206], [1.92, 2.92, 14.357], [7.906, 7.815, 10.444], [7.054, 8.968, 14.985], [5.011, 2.874, 6.162], [5.503, 6.865, 5.862], [4.252, 7.87, 5.87], [5.448, 7.003, 10.934], [2.72, 8.68, 9.796], [1.422, 3.081, 10.327], [9.069, 6.907, 8.176], [4.816, 9.271, 5.154], [1.208, 0.482, 10.108], [5.952, 9.51, 11.59], [7.845, 4.255, 11.023], [2.5, 8.381, 8.218], [2.096, 2.129, 6.554], [8.59, 2.023, 6.355], [2.47, 10.106, 10.587], [5.71, 4.23, 5.581], [5.738, 3.947, 8.846], [10.267, 6.951, 12.374], [8.78, 5.307, 10.242], [5.453, 0.505, 11.024], [10.352, 7.189, 10.758], [1.685, 7.072, 7.682], [0.053, 6.23, 5.944], [9.991, 10.393, 6.071], [1.025, 9.971, 6.296], [6.108, 7.05, 13.444], [6.66, 10.376, 8.533], [6.28, 5.552, 6.368], [3.852, 8.416, 7.337], [5.303, 1.534, 5.28], [3.381, 3.003, 6.128], [5.571, 2.79, 7.707], [1.128, 8.597, 5.468], [1.3, 1.8, 15.443], [5.718, 0.02, 5.728], [2.946, 6.941, 5.377], [7.826, 5.913, 15.397], [9.8, 1.8, 16.343], [6.326, 9.162, 22.026], [1.781, 7.321, 16.795], [5.698, 2.199, 19.106], [6.324, 3.915, 22.027], [6.196, 4.433, 17.554], [8.077, 3.589, 23.838], [8.076, 8.841, 23.839], [4.574, 5.03, 22.321], [9.392, 7.776, 15.627], [4.609, 4.483, 20.208], [7.455, 3.938, 15.91], [9.825, 9.164, 22.023], [1.083, 1.147, 23.786], [8.075, 10.278, 22.313], [8.802, 6.601, 17.202], [9.713, 4.293, 19.256], [2.842, 3.584, 19.751], [9.828, 1.189, 21.832], [4.577, 1.147, 23.785], [2.822, 3.916, 22.028], [9.617, 8.602, 17.892], [8.874, 0.637, 17.87], [4.576, 10.277, 22.314], [8.161, 10.31, 20.209], [1.073, 3.587, 23.846], [9.316, 3.51, 14.728], [8.876, 4.538, 17.391], [6.325, 6.44, 21.836], [2.825, 7.693, 23.418], [7.17, 7.691, 17.521], [2.825, 2.44, 23.413], [2.645, 10.29, 19.191], [9.826, 2.443, 23.414], [2.813, 4.877, 18.191], [2.987, 0.448, 16.012], [1.071, 8.84, 23.84], [1.075, 5.028, 22.32], [9.634, 1.184, 19.617], [3.835, 9.757, 17.515], [2.828, 1.193, 21.826], [2.731, 1.762, 19.038], [6.271, 0.482, 19.632], [4.571, 3.587, 23.842], [8.095, 9.581, 16.798], [0.574, 8.873, 16.248], [9.828, 3.912, 22.027], [8.068, 1.15, 23.783], [1.45, 10.324, 17.361], [1.081, 6.4, 23.79], [1.074, 10.28, 22.312], [4.317, 7.228, 18.5], [2.83, 6.443, 21.833], [2.824, 9.168, 22.031], [9.825, 6.439, 21.836], [8.077, 6.399, 23.791], [1.056, 4.374, 20.219], [6.448, 3.978, 19.475], [6.324, 1.19, 21.827], [4.576, 8.837, 23.839], [6.326, 7.691, 23.418], [10.191, 6.25, 18.733], [8.042, 5.148, 20.121], [9.826, 7.695, 23.415], [10.468, 2.547, 18.256], [4.52, 10.177, 20.141], [6.323, 2.442, 23.411], [8.077, 5.029, 22.318], [4.576, 6.397, 23.795], [4.046, 2.072, 16.193], [2.346, 4.241, 15.144], [5.096, 8.523, 14.357], [1.886, 8.097, 19.419], [9.702, 10.386, 15.666], [2.52, 6.781, 18.312], [4.548, 10.268, 14.767], [3.875, 0.459, 10.531], [5.766, 3.845, 14.903], [0.82, 3.148, 13.161], [3.295, 3.406, 11.396], [7.781, 1.965, 15.991], [5.239, 8.378, 17.513], [10.281, 8.076, 19.954], [0.758, 10.341, 20.123], [4.1, 4.253, 16.324], [4.806, 7.657, 15.906], [5.284, 1.854, 14.209], [6.862, 5.038, 12.053], [7.844, 7.407, 14.306], [6.381, 10.003, 17.859], [8.926, 7.703, 12.932], [8.322, 2.708, 19.795], [1.882, 9.477, 14.772]]}, "structure_after_r2SCAN": {"cell_angstrom": [10.5, 10.5, 29.0], "elements": "O Si O Si O O O O O O Si O Si O O O O Si O Si O O O Si O O Si O O O O Si Si Si O O Si O Si O O O O O O O Si Si Si O Si O Si Si O Si O O O O Si O Si Si O O O O O O Si O O Hf O O O O O O O Hf O O Hf O O Hf Hf Hf Hf O O O O O Hf O O O O O Hf O Hf Hf Hf O Hf O Hf Hf O O O Hf O Hf Hf O O O O Hf O O O O O O Hf O O Hf O O Hf O O Hf Hf O O O Ti O O Ti O O O O Gd O Ti Gd O Gd O Gd O Ti O O O O", "tags": "1000110001011011010110111001100111110001110011100010011110000100000001001121121222111222111222112121122121211221121121122122122221122211211222111111111111111111111111", "positions_angstrom": [[10.091, 5.335, 12.904], [8.499, 0.38, 6.377], [6.005, 5.307, 7.97], [9.253, 5.872, 6.912], [8.691, 3.32, 12.0], [7.021, 3.512, 9.776], [2.183, 1.842, 8.158], [8.112, 10.235, 7.82], [0.698, 2.908, 6.238], [6.115, 8.912, 9.052], [9.8, 2.844, 7.085], [0.911, 7.554, 13.154], [1.021, 1.924, 9.296], [5.594, 0.103, 7.351], [4.472, 4.018, 9.794], [3.067, 2.093, 13.596], [1.512, 9.627, 7.827], [6.316, 8.242, 10.487], [10.091, 1.973, 8.421], [8.999, 6.82, 9.809], [4.094, 5.132, 12.414], [7.318, 10.379, 5.365], [6.419, 0.83, 9.809], [5.418, 5.937, 12.118], [5.455, 1.623, 12.134], [7.854, 5.862, 6.08], [1.434, 7.113, 6.063], [3.507, 8.024, 13.266], [1.984, 9.763, 12.094], [1.994, 0.681, 5.798], [9.397, 4.352, 7.451], [2.044, 8.688, 13.256], [9.758, 3.76, 13.157], [1.748, 2.784, 14.267], [7.876, 7.812, 10.422], [6.89, 8.959, 14.826], [5.011, 2.874, 6.162], [5.503, 6.865, 5.862], [4.252, 7.87, 5.87], [5.4, 6.962, 10.837], [2.704, 8.67, 9.8], [1.398, 3.085, 10.319], [9.069, 6.907, 8.176], [4.816, 9.271, 5.154], [1.165, 0.483, 10.073], [5.89, 9.458, 11.579], [7.77, 4.232, 10.994], [2.5, 8.381, 8.218], [2.096, 2.129, 6.554], [8.59, 2.023, 6.355], [2.402, 10.093, 10.568], [5.71, 4.23, 5.581], [5.738, 3.947, 8.846], [10.211, 6.845, 12.341], [8.705, 5.312, 10.26], [5.404, 0.469, 11.033], [10.338, 7.124, 10.738], [1.685, 7.072, 7.682], [0.053, 6.23, 5.944], [9.991, 10.393, 6.071], [1.025, 9.971, 6.296], [5.973, 7.011, 13.341], [6.66, 10.376, 8.533], [6.28, 5.552, 6.368], [3.852, 8.416, 7.337], [5.303, 1.534, 5.28], [3.381, 3.003, 6.128], [5.571, 2.79, 7.707], [1.128, 8.597, 5.468], [1.09, 1.723, 15.392], [5.718, 0.02, 5.728], [2.946, 6.941, 5.377], [7.668, 5.843, 15.248], [9.558, 1.75, 16.16], [6.012, 9.039, 21.834], [1.505, 7.256, 16.632], [5.437, 2.098, 18.952], [6.009, 3.792, 21.835], [5.996, 4.346, 17.426], [7.762, 3.466, 23.646], [7.761, 8.717, 23.647], [4.259, 4.906, 22.129], [9.179, 7.751, 15.497], [4.298, 4.375, 20.026], [7.235, 3.915, 15.792], [9.51, 9.04, 21.831], [0.768, 1.024, 23.594], [7.76, 10.155, 22.121], [8.596, 6.545, 17.04], [9.42, 4.197, 19.09], [2.532, 3.507, 19.558], [9.513, 1.065, 21.64], [4.262, 1.024, 23.593], [2.508, 3.793, 21.836], [9.396, 8.566, 17.722], [8.557, 0.617, 17.664], [4.262, 10.154, 22.122], [7.864, 10.208, 20.023], [0.758, 3.464, 23.654], [9.202, 3.412, 14.68], [8.647, 4.476, 17.239], [6.011, 6.316, 21.644], [2.51, 7.57, 23.226], [6.963, 7.618, 17.356], [2.51, 2.317, 23.221], [2.355, 10.214, 19.042], [9.511, 2.319, 23.222], [2.505, 4.8, 18.029], [2.813, 0.446, 15.916], [0.756, 8.717, 23.648], [0.76, 4.904, 22.128], [9.327, 1.087, 19.424], [3.585, 9.676, 17.395], [2.513, 1.07, 21.634], [2.465, 1.678, 18.87], [5.974, 0.374, 19.456], [4.256, 3.464, 23.65], [7.867, 9.51, 16.643], [0.366, 8.861, 16.09], [9.514, 3.789, 21.835], [7.753, 1.027, 23.591], [1.226, 10.263, 17.23], [0.767, 6.276, 23.598], [0.759, 10.156, 22.12], [4.057, 7.107, 18.323], [2.515, 6.32, 21.641], [2.509, 9.044, 21.839], [9.51, 6.316, 21.644], [7.762, 6.276, 23.599], [0.754, 4.283, 20.048], [6.153, 3.872, 19.34], [6.009, 1.066, 21.635], [4.262, 8.714, 23.647], [6.011, 7.568, 23.226], [9.9, 6.156, 18.595], [7.743, 5.028, 19.964], [9.511, 7.572, 23.223], [10.186, 2.461, 18.107], [4.23, 10.087, 19.975], [6.008, 2.319, 23.219], [7.762, 4.906, 22.126], [4.261, 6.273, 23.603], [3.887, 2.053, 16.161], [2.084, 4.168, 14.984], [4.962, 8.502, 14.226], [1.627, 8.034, 19.264], [9.483, 10.345, 15.522], [2.249, 6.706, 18.155], [4.391, 10.198, 14.76], [3.813, 0.443, 10.577], [5.572, 3.85, 14.771], [0.658, 2.948, 13.062], [3.3, 3.302, 11.391], [7.468, 1.921, 15.713], [4.985, 8.305, 17.363], [9.991, 8.004, 19.782], [0.464, 10.266, 19.952], [3.864, 4.277, 16.134], [4.623, 7.575, 15.748], [5.337, 1.722, 14.287], [6.737, 4.983, 11.996], [7.702, 7.363, 14.175], [6.137, 9.919, 17.681], [8.828, 7.575, 12.831], [8.044, 2.61, 19.637], [1.744, 9.451, 14.694]]}, "run_times": ["melt and quench of 2 cells with the learned potential PET-MAD, 64 runs (166 atoms): 3,699 to 5,642 s each on 4 vCPUs (AMD EPYC).", "r²SCAN relaxation in VASP, 128 runs (166 atoms): 1,316 to 18,866 s each on 16 vCPUs (AMD EPYC, Intel Xeon).", "HSE06 single point in VASP, 4 runs (166 atoms): 1,279 to 2,992 s each on 16 vCPUs (AMD EPYC, Intel Xeon)."]}